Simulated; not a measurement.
{"formula": "K5HCl4", "space_group": "R-3m", "property": "band gap", "method": {"name": "HSE06, without phonons or spin–orbit coupling, but for the values that name the coupling", "program": "dft"}, "notes": ["HSE06's band edges were sought on its k-mesh, at points where the ground state's bands lie at or near their edges, and where its own levels pointed to a narrower gap. So a place that symmetry doesn't fix is usually taken from those bands, and is only rough.", "Coordinates of k are in the reciprocal axes of the conventional cell."], "structure": {"cell": {"a": 4.334, "c": 53.247}, "sites": [["K", "3a", 0, 0, 0], ["K", "6c", 0, 0, 0.1955], ["K", "6c", 0, 0, 0.4023], ["H", "3b", 0, 0, 0.5], ["Cl", "6c", 0, 0, 0.1034], ["Cl", "6c", 0, 0, 0.2989]], "relaxed_in": "r²SCAN+rVV10", "starting_structure": "a calculated one from the Alexandria database"}, "values": {"band_gap_eV": 4.7, "gap_type": "indirect", "valence_top_at": "near k = (0.33, 0.33, 0.5)", "conduction_bottom_at": "zone-boundary point k = (0, 0, 1.5)", "least_direct_gap_eV": 5.33, "least_direct_gap_at": "zone-boundary point k = (0, 0, 1.5)", "band_gap_with_spin_orbit_eV": 4.7}, "ground_state": {"method": "r²SCAN+rVV10", "program": "dft", "energy_above_hull_meV_per_atom": 8, "band_gap_eV": 4.04, "magnetic_order": "none"}, "notes_on_the_results": {"notes": ["Spin–orbit coupling doesn't change the gap in r²SCAN on this structure, and so is taken not to change HSE06's."], "on_the_method": {"known_error": "In our tests on ten ionic halides to which it gave 4 to 6 eV, HSE06 was 1.1 to 2.6 eV narrower than the measured band gap."}}, "run_times": {"this_property": ["HSE06 single point with band energies (10 atoms, 25 k-points, bands at 4 k-points): 13 s on 16 vCPUs (Intel Xeon).", "r²SCAN single point, 2 runs (10 atoms): 7 s (49 k-points) and 11 s (169 k-points) on 4 vCPUs (Intel Xeon).", "r²SCAN single point with band energies, 3 runs (10 atoms, 49 k-points): from 7 s (bands at 8 k-points) to 12 s (bands at 30 k-points) on 4 vCPUs (Intel Xeon), summing to 29 s.", "r²SCAN+SOC single point with band energies (10 atoms, 49 k-points, with a search for the band edges over many further k-points): 9 s on 16 vCPUs (AMD EPYC).", "Together these used 9.0 vCPU-minutes.", "Of these, the runs added for a study of the band edges with spin–orbit coupling (methods run: r²SCAN, r²SCAN+SOC) used 5.5 vCPU-minutes.", "A calculation may also rest on runs that weren't added for it."]}}